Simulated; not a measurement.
{"formula": "C7H6N2O8", "space_group": "C2", "property": "electric field gradients and quadrupole couplings", "method": {"name": "r²SCAN+rVV10", "program": "dft", "known_error": "In our tests on 74 crystals, 83 quadrupole couplings of various elements lay typically 10% from the measured ones, and within 25% four times in five, though small ones can be far off."}, "notes": ["The gradients are for atoms at rest. Vzz is the tensor's principal value of largest size. A coupling is the size of eQVzz/h, for the isotope's tabulated quadrupole moment Q (Stone, IAEA, INDC(NDS)-0833, 2021). A site's number counts its element's sites in the structure's order.", "Our tests had no ²H, and no ¹⁴N in a molecule. Where water or a CH₃, NH₃ or NH₄ group turns, a measured coupling is an average, and can be far smaller.", "The remaining notes are on the crystal's structure and ground state.", "In a crystal of molecules, the gap in r²SCAN+rVV10 was typically 35 to 45% narrower than by G₀W₀ in our tests."], "caution": "Some of these results are doubtful; see the notes after them.", "structure": {"cell": {"a": 15.875, "b": 5.727, "c": 12.238, "beta": 128.65}, "sites": [["C", "4c", 0.0234, 0, 0.2459], ["C", "4c", 0.0372, 0.8676, 0.3507], ["C", "4c", 0.0712, 0.9385, 0.1862], ["C", "4c", 0.0976, 0.6652, 0.393], ["C", "4c", 0.1299, 0.7349, 0.2265], ["C", "4c", 0.1449, 0.591, 0.332], ["C", "4c", 0.1738, 0.6572, 0.1561], ["H", "4c", 0.0017, 0.9209, 0.3985], ["H", "4c", 0.0622, 0.0493, 0.1081], ["H", "4c", 0.1706, 0.5455, 0.8522], ["H", "4c", 0.1798, 0.7323, 0.0039], ["H", "4c", 0.2277, 0.392, 0.3132], ["H", "4c", 0.2338, 0.7821, 0.8854], ["O", "4c", 0.0474, 0.3281, 0.8917], ["O", "4c", 0.0886, 0.2588, 0.7561], ["O", "4c", 0.1177, 0.6473, 0.5956], ["O", "4c", 0.133, 0.3254, 0.5162], ["O", "4c", 0.1527, 0.7934, 0.0578], ["O", "4c", 0.2131, 0.6652, 0.9229], ["O", "4c", 0.2029, 0.4004, 0.3725], ["O", "4c", 0.2248, 0.4706, 0.1906], ["N", "4c", 0.0418, 0.2085, 0.804], ["N", "4c", 0.117, 0.5357, 0.5091]], "relaxed_in": "r²SCAN+rVV10", "starting_structure": "a measured one from the Crystallography Open Database"}, "values": {"sites": {"C1": {"Vzz_1e21_V_per_m2": 2.66, "asymmetry": 0.82}, "C2": {"Vzz_1e21_V_per_m2": 3.93, "asymmetry": 0.28}, "C3": {"Vzz_1e21_V_per_m2": 4.12, "asymmetry": 0.19}, "C4": {"Vzz_1e21_V_per_m2": 2.71, "asymmetry": 0.49}, "C5": {"Vzz_1e21_V_per_m2": 1.11, "asymmetry": 0.82}, "C6": {"Vzz_1e21_V_per_m2": -3.11, "asymmetry": 0.79}, "C7": {"Vzz_1e21_V_per_m2": 3.46, "asymmetry": 0.59}, "H1": {"Vzz_1e21_V_per_m2": 2.83, "asymmetry": 0.03, "isotope": "2H", "quadrupole_coupling_size_MHz": 0.195, "highest_NQR_line_MHz": 0.148}, "H2": {"Vzz_1e21_V_per_m2": 2.84, "asymmetry": 0.01, "isotope": "2H", "quadrupole_coupling_size_MHz": 0.196, "highest_NQR_line_MHz": 0.147}, "H3": {"Vzz_1e21_V_per_m2": 3.8, "asymmetry": 0.11, "isotope": "2H", "quadrupole_coupling_size_MHz": 0.262, "highest_NQR_line_MHz": 0.204}, "H4": {"Vzz_1e21_V_per_m2": 1.5, "asymmetry": 0.14, "isotope": "2H", "quadrupole_coupling_size_MHz": 0.103, "highest_NQR_line_MHz": 0.081}, "H5": {"Vzz_1e21_V_per_m2": 2.09, "asymmetry": 0.24, "isotope": "2H", "quadrupole_coupling_size_MHz": 0.144, "highest_NQR_line_MHz": 0.117}, "H6": {"Vzz_1e21_V_per_m2": 3.52, "asymmetry": 0.14, "isotope": "2H", "quadrupole_coupling_size_MHz": 0.243, "highest_NQR_line_MHz": 0.191}, "O1": {"Vzz_1e21_V_per_m2": -21.9, "asymmetry": 0.71, "isotope": "17O", "quadrupole_coupling_size_MHz": 13.6, "highest_NQR_line_MHz": 3.77}, "O2": {"Vzz_1e21_V_per_m2": -21.1, "asymmetry": 0.78, "isotope": "17O", "quadrupole_coupling_size_MHz": 13.0, "highest_NQR_line_MHz": 3.58}, "O3": {"Vzz_1e21_V_per_m2": -21.9, "asymmetry": 0.71, "isotope": "17O", "quadrupole_coupling_size_MHz": 13.5, "highest_NQR_line_MHz": 3.76}, "O4": {"Vzz_1e21_V_per_m2": -22.9, "asymmetry": 0.6, "isotope": "17O", "quadrupole_coupling_size_MHz": 14.2, "highest_NQR_line_MHz": 4.0}, "O5": {"Vzz_1e21_V_per_m2": 12.2, "asymmetry": 0.12, "isotope": "17O", "quadrupole_coupling_size_MHz": 7.53, "highest_NQR_line_MHz": 2.25}, "O6": {"Vzz_1e21_V_per_m2": -14.5, "asymmetry": 0.69, "isotope": "17O", "quadrupole_coupling_size_MHz": 8.98, "highest_NQR_line_MHz": 2.5}, "O7": {"Vzz_1e21_V_per_m2": 13.2, "asymmetry": 0.17, "isotope": "17O", "quadrupole_coupling_size_MHz": 8.15, "highest_NQR_line_MHz": 2.43}, "O8": {"Vzz_1e21_V_per_m2": -11.8, "asymmetry": 0.58, "isotope": "17O", "quadrupole_coupling_size_MHz": 7.29, "highest_NQR_line_MHz": 2.07}, "N1": {"Vzz_1e21_V_per_m2": -2.24, "asymmetry": 0.27, "Vzz_axis": "at 61° to its shortest bond (to O)", "isotope": "14N", "quadrupole_coupling_size_MHz": 1.11, "highest_NQR_line_MHz": 0.904}, "N2": {"Vzz_1e21_V_per_m2": -1.88, "asymmetry": 0.31, "Vzz_axis": "at 60° to its shortest bond (to O)", "isotope": "14N", "quadrupole_coupling_size_MHz": 0.928, "highest_NQR_line_MHz": 0.769}}}, "ground_state": {"method": "r²SCAN+rVV10", "program": "dft", "energy_above_hull_meV_per_atom": 425, "magnetic_order": "none"}, "notes_on_the_results": {"notes": ["By Löwdin's projections, N1's p orbital along the axis of Vzz holds 1.13 electrons, and the two across it 1.06 each on average; N2's p orbital along the axis of Vzz holds 1.12 electrons, and the two across it 1.06 each on average. These counts move charge from anions to cations, so they compare only between sites with like neighbours, and to about 0.03 electron. In our tests an imbalance of under 0.2 electron followed the gradient poorly.", "Where the asymmetry is near 1, Vzz's sign and axis say little.", "The remaining notes are on the crystal's structure and ground state.", "Its volume ends 9% smaller than in the measured structure from which it began. The calculation leaves out thermal and zero-point expansion."]}, "run_times": {"this_property": ["r²SCAN+rVV10 single point with electric field gradients (46 atoms, 108 k-points): 27 s on 16 vCPUs (AMD EPYC).", "r²SCAN+rVV10 single point (46 atoms, 108 k-points): 44 s on 16 vCPUs (AMD EPYC).", "Together these used 19 vCPU-minutes."]}}